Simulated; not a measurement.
{"formula": "Sr3TiNb4O15", "space_group": "Pc", "property": "effective masses", "method": {"name": "r²SCAN without spin–orbit coupling or phonons, as the bare bands' conductivity masses, averaged over each edge's carriers at 300 K", "program": "The DFT code and BoltzTraP2 26.3.1", "known_error": "We have no test on bands as narrow as its holes', whose masses depend strongly on the functional, and whose real carriers often hop as small polarons, while in our tests the electrons' masses of 12 semiconductors were 8% off HSE06's."}, "notes": ["A carrier's mass is the harmonic mean over directions.", "The distance to the next band is the least at one k-point, among the states within 0.1 eV of the edge.", "Values are capped at 50 mₑ. A heavier mass is only rough, and the interpolation's noise can make it far too light.", "Coordinates of k are in the reciprocal axes of the conventional cell.", "The remaining notes are on the crystal's structure and ground state.", "The gap in r²SCAN is typically 20 to 30% too narrow, by our tests."], "values": {"electron_mass_mₑ": 1.2, "electron_masses_by_direction_mₑ": {"along a": 0.47, "along b": 6.2, "along c": 7.1}, "electron_density_of_states_mass_mₑ": 1.8, "effective_density_of_conduction_states_at_300_K_per_cm3": 5.9e+19, "conduction_bottom_at": "Γ", "distance_to_the_next_conduction_band_eV": 0.0, "hole_mass_mₑ": 3.9, "hole_masses_by_direction_mₑ": {"along a": 1.3, "along c": "over 50", "along b": "over 50"}, "hole_density_of_states_mass_mₑ": 6.6, "effective_density_of_valence_states_at_300_K_per_cm3": 4.3e+20, "valence_top_at": "zone-boundary point k = (0.5, 0.5, 0)", "distance_to_the_next_valence_band_eV": 0.0}, "structure": {"cell": {"a": 3.905, "b": 12.537, "c": 12.615, "beta": 90.23}, "sites": [["Sr", "2a", 0, 0.0315, 0], ["Sr", "2a", 0.0019, 0.3797, 0.6552], ["Sr", "2a", 0.9956, 0.2488, 0.369], ["Ti", "2a", 0.5103, 0.1769, 0.5719], ["Nb", "2a", 0.4892, 0.3318, 0.15], ["Nb", "2a", 0.4926, 0.0407, 0.276], ["Nb", "2a", 0.4937, 0.465, 0.4369], ["Nb", "2a", 0.5223, 0.2418, 0.8649], ["O", "2a", 0.4902, 0.1115, 0.4403], ["O", "2a", 0.4875, 0.4041, 0.8676], ["O", "2a", 0.4918, 0.0205, 0.6411], ["O", "2a", 0.4906, 0.2472, 0.0307], ["O", "2a", 0.4913, 0.3172, 0.5192], ["O", "2a", 0.4919, 0.1857, 0.2399], ["O", "2a", 0.4924, 0.3826, 0.3141], ["O", "2a", 0.4926, 0.4745, 0.0974], ["O", "2a", 0.4927, 0.0875, 0.8772], ["O", "2a", 0.4934, 0.2534, 0.7164], ["O", "2a", 0.9895, 0.1735, 0.5767], ["O", "2a", 0.9919, 0.0431, 0.3016], ["O", "2a", 0.9918, 0.3296, 0.176], ["O", "2a", 0.9921, 0.4504, 0.4597], ["O", "2a", 0.9971, 0.2425, 0.876]], "relaxed_in": "r²SCAN", "starting_structure": "a calculated one from the Alexandria database"}, "ground_state": {"method": "r²SCAN", "program": "dft", "energy_above_hull_meV_per_atom": 39, "magnetic_order": "none"}, "notes_on_the_results": {"notes": ["Holes, whose edge lies at the zone-boundary point k = (0.5, 0.5, 0): 1.32 mₑ along a, 110 along c and 300 along b, with a harmonic mean of 3.91. Their density-of-states mass, with all bands and valleys, is 6.64 mₑ. At the edge's own wavevector, the next band lies 0.02 eV lower. Among the states within 0.1 eV of the edge, that vertical distance falls to zero."]}, "run_times": {"this_property": ["r²SCAN single point with band energies, 5 runs (46 atoms, 20 k-points): from 47 s (bands at 36 k-points) to 8.6 min (bands at 320 k-points) on 16 vCPUs (Intel Xeon), summing to 25 min.", "BoltzTraP2, band interpolation and Boltzmann transport (46 atoms, 14 bands, 418 irreducible k-points): 5 s on 4 vCPUs (AMD EPYC).", "Together these used 6.7 vCPU-hours."]}}